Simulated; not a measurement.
{"formula": "LaCu2InSn", "space_group": "P4/nmm", "property": "Bader charges", "method": {"name": "r²SCAN, with Bader's analysis of the density", "program": "our DFT code", "known_error": "In our tests on over 100 crystals, our DFT code's and VASP's mean charges of an element differed by 0.01 e in the median, and by about 0.3 e at most, in perchlorates, where our DFT code's match a calculation with all the electrons."}, "notes": ["Sites are numbered by element in the order of the structure's list, and are given only where an element's atoms differ by 0.05 e or more.", "A Bader charge is not an oxidation state: in a salt it's usually smaller, and in an alloy it also counts how the atoms share the space.", "Our own script averages the atoms' charges, and gives any maximum of the density on a bond between two like atoms of a non-metal or metalloid to those atoms.", "Electrons between the atoms, as in an electride, count as an atom's unless the density has a maximum there.", "The values leave out spin–orbit coupling."], "values": {"mean_charges_e": {"La": 1.52, "Cu": -0.48, "In": -0.12, "Sn": -0.44}, "charges_of_unlike_sites_e": {"Cu1": -0.36, "Cu2": -0.6}, "mean_basin_volumes_Å3": {"La": 23.5, "Cu": 17.5, "In": 23.4, "Sn": 25.1}}, "structure": {"origin_choice": 2, "cell": {"a": 4.46, "c": 10.744}, "sites": [["La", "2c", 0.25, 0.25, 0.2374], ["Cu", "2a", 0.75, 0.25, 0], ["Cu", "2c", 0.25, 0.25, 0.6363], ["In", "2b", 0.75, 0.25, 0.5], ["Sn", "2c", 0.25, 0.25, 0.8731]], "relaxed_in": "r²SCAN", "starting_structure": "a calculated one from the Open Quantum Materials Database"}, "ground_state": {"method": "r²SCAN", "program": "our DFT code", "energy_above_hull_meV_per_atom": 0, "magnetic_order": "none"}, "run_times": {"this_property": ["Our DFT code, r²SCAN single point with Bader charges (10 atoms, 384 k-points): 28 s on 4 vCPUs (AMD EPYC)."]}}